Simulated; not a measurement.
{"formula": "HfZr2NiRh2Al3", "space_group": "Amm2", "property": "surface energy and work function", "of": {"face": "(0 1 0)", "termination": "Zr, with Rh at 0.46 Å beneath it as cut"}, "method": {"name": "r²SCAN on a slab", "program": "dft", "known_error": "In our r²SCAN tests, work functions were 0.2 eV too low on average and up to 0.7 (37 faces of 16 crystals), and five elements' mean surface energies within 21% of measurement; compounds' are untested."}, "notes": ["The surface stress is rough: in our test on one face of a metal, it went from 0.8 to 1.9 N/m with the mesh and the thickness.", "The cut breaks 16.4 Zr–Al (3.01 Å), 16.4 Zr–Rh (2.76 Å) and 8.2 Rh–Al (2.74 Å) bonds per nm², for the two new faces together.", "The slab is bare and stoichiometric. A learned potential (PET-OMat) chose its cut and starting positions, from which r²SCAN relaxed it. A reconstruction may have been missed, and no other thickness was tried.", "The values leave out spin–orbit coupling."], "values": {"surface_energy_J_per_m2": 2.17, "work_function_eV": 3.77, "tensile_surface_stress_averaged_over_directions_N_per_m": 1.7, "outer_atoms_move_out_from_slab_middle_A": {"Zr": -0.24}}, "structure": {"cell": {"a": 3.441, "b": 12.23, "c": 7.093}, "sites": [["Hf", "2a", 0, 0, 0], ["Zr", "4d", 0, 0.2028, 0.3928], ["Ni", "2a", 0, 0, 0.597], ["Rh", "4e", 0.5, 0.1653, 0.095], ["Al", "2b", 0.5, 0, 0.35], ["Al", "4e", 0.5, 0.1224, 0.7191]], "relaxed_in": "r²SCAN", "starting_structure": "a calculated one from the Open Quantum Materials Database", "slab": {"atoms": 27, "thickness_A": 18.3, "surface_cell": {"a": 3.44, "b": 7.09, "gamma": 90.0}}}, "ground_state": {"method": "r²SCAN", "program": "dft", "energy_above_hull_meV_per_atom": 1, "magnetic_order": "none"}, "run_times": {"this_property": ["The learned potential PET-OMat, first guess at the structure, which DFT may not use (9 atoms): 9 s on 4 vCPUs (AMD EPYC).", "The learned potential PET-OMat, screening and relaxations of candidate slabs, 3 runs (at most 112 atoms): from 37 s (1 face) to 4.7 min (12 faces) on 16 vCPUs (AMD EPYC), summing to 6.5 min.", "r²SCAN relaxation in a fixed cell, 4 runs (cell with vacuum): from 67 s (27 atoms, 66 k-points, 5 steps) to 2.5 min (45 atoms, 25 k-points, 7 steps) on 16 vCPUs, summing to 6.5 min.", "r²SCAN single point, 7 runs: from 37 s (9 atoms, 1,408 k-points) to 89 s (45 atoms, 49 k-points, cell with vacuum) on 16 vCPUs, summing to 6.3 min.", "Together these used 5.2 vCPU-hours.", "These runs were for 4 cuts of its faces together."]}}